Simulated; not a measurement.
{"formula": "La2YMg", "space_group": "I4/mmm", "property": "plasma frequency and Fermi velocity", "method": {"name": "r²SCAN", "program": "The DFT code and BoltzTraP2 26.3.1", "known_error": "In our tests on 28 metals, its plasma frequencies missed the measured ones by 13% in the median and were mostly too high, most of all in the magnets Fe and FeSn, at 1.7 and 2.6 times the measured."}, "notes": ["BoltzTraP2 interpolated the bands from 1283 irreducible k-points. The sums over the Fermi surface are at 300 K, without spin–orbit coupling, averaged over magnetic domains. The plasma frequency is Drude's, unscreened. All electrons are taken to have one mean free path λ, which isn't calculated. Correlations that make electrons heavier are left out.", "These are the figures of the magnetic order that is given, and can change much with that order.", "The remaining notes are on the crystal's structure and ground state.", "r²SCAN can give a metal moments that are too large, or that the real one lacks, and can choose the wrong order."], "values": {"plasma_frequency_eV": 1.88, "rms_fermi_velocity_1e5_m_per_s": 2.29, "resistivity_times_mean_free_path_1e-16_ohm_m2": 34.2, "lowest_plasma_frequency_eV": 1.72, "highest_plasma_frequency_eV": 1.95, "resistivity_times_mean_free_path_along_best_axis_1e-16_ohm_m2": 31.7, "resistivity_times_mean_free_path_along_worst_axis_1e-16_ohm_m2": 40.4}, "structure": {"cell": {"a": 5.418, "c": 18.4}, "sites": [["La", "4c", 0, 0.5, 0], ["La", "4e", 0, 0, 0.139], ["Y", "4e", 0, 0, 0.3579], ["Mg", "4d", 0, 0.5, 0.25]], "relaxed_in": "r²SCAN", "starting_structure": "a calculated one from the Alexandria database"}, "ground_state": {"method": "r²SCAN", "program": "dft", "energy_above_hull_meV_per_atom": 16, "magnetic_order": "antiferromagnetic"}, "notes_on_the_results": {"notes": ["The plasma frequency is 1.95 eV in the ab plane and 1.72 along c, with a root mean square of 1.88. On their own k-mesh, these sums have 0.87 states per eV and atom at the Fermi level.", "The resistivity times λ is 31.7 × 10⁻¹⁶ Ω m² in the ab plane and 40.4 along c, with a harmonic mean of 34.2."]}, "run_times": {"this_property": ["r²SCAN single point with band energies, 10 runs (16 atoms, 200 k-points, spin-polarised): from 48 s (bands at 36 k-points) to 3.2 min (bands at 641 k-points) on 16 vCPUs (AMD EPYC), summing to 22 min.", "BoltzTraP2, band interpolation and Boltzmann transport, 5 runs (16 atoms, 30 bands): from 4 s (36 irreducible k-points) to 13 s (1,283 irreducible k-points) on 4 vCPUs (AMD EPYC), summing to 31 s.", "Together these used 5.8 vCPU-hours."]}}